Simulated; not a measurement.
{"formula": "K2SrCdF6", "space_group": "P2_1/c", "property": "orbital make-up of the electronic states", "method": {"name": "r²SCAN, with Löwdin's projections of the states", "program": "our DFT code", "known_error": "In our tests on 61 crystals, our DFT code and VASP agreed within 0.05 eV on a centre and 1 point on a share nine times in ten, but another choice of orbitals often changes a share by 10 to 60% of itself, and typically moves a centre by 0.1 eV, or by 0.3 for an early metal's d and 0.7 for a metal's p."}, "notes": ["Our DFT code projects the states on free atoms' orbitals, made orthogonal by Löwdin's method, and our own script averages over energy, so counts and shares are approximate.", "A shell's centre is the mean energy of the middle 80% of its filled states, over all its element's atoms, and its marks are the means around their 10% and 90% points. Its count includes its share of the bonds, so a formally empty shell has one too.", "What a shell has below the lowest energy that is counted, as in the 2s bands of N, O and F, is left out, so its count can be short.", "In our tests against measurement (in arXiv:1505.05245 and arXiv:2007.11150), r²SCAN put the d states of Zn and Cd 1.6 to 3.2 eV too high.", "Energies are from the valence-band top, and states are counted down to −12 eV, or −17 for K 3p and Cd 4d. A shell may have gaps between its marks, so its centre is a mean and needn't be a level. Weight in a distant band can pull a mark far out, and the centre too.", "The shares of the highest filled and the lowest empty state are means over any states that are degenerate with them. Those within 0.3 eV can differ, since a flatter band nearby can outweigh that state.", "The empty d shell of Sr is projected on for the shares, and not for the counts.", "The d shell of Sr is wide enough to take in part of the neighbours' states, so its weight in the filled states can be too high.", "The remaining notes are on the crystal's structure and ground state.", "The gap of a halide in r²SCAN is typically 25 to 35% too narrow, by our tests."], "caution": "Some of these results are doubtful; see the notes after them.", "values": {"filled_shells": {"K 3p": {"electrons_per_atom": 6.0, "centre_eV": -10.05, "lower_mark_eV": -10.1, "upper_mark_eV": -10.0}, "Cd 4d": {"electrons_per_atom": 10.0, "centre_eV": -4.49, "lower_mark_eV": -4.9, "upper_mark_eV": -2.0}, "F 2p": {"electrons_per_atom": 5.8, "centre_eV": -1.21, "lower_mark_eV": -2.5, "upper_mark_eV": -0.5}}, "shares_within_0.3_eV_of_the_valence_band_top_percent": {"F 2p": 78, "Cd 4d": 18, "Sr 4d": 1, "the rest": 2}, "shares_within_0.3_eV_of_the_conduction_band_bottom_percent": {"F 2p": 6, "the rest": 94}, "shares_of_the_highest_filled_state_percent": {"F 2p": 80, "Cd 4d": 18, "the rest": 2}, "shares_of_the_lowest_empty_state_percent": {"F 2p": 4, "the rest": 96}}, "structure": {"cell": {"a": 6.199, "b": 6.395, "c": 10.738, "beta": 124.7}, "sites": [["K", "4e", 0.2673, 0.0525, 0.7503], ["Sr", "2a", 0, 0, 0], ["Cd", "2d", 0.5, 0, 0.5], ["F", "4e", 0.1569, 0.0419, 0.2601], ["F", "4e", 0.2678, 0.6988, 0.054], ["F", "4e", 0.3623, 0.215, 0.057]], "relaxed_in": "r²SCAN", "starting_structure": "a calculated one from the Alexandria database"}, "ground_state": {"method": "r²SCAN", "program": "our DFT code", "energy_above_hull_meV_per_atom": 34, "magnetic_order": "none"}, "notes_on_the_results": {"notes": ["The highest energy at which K 3p holds most of the states is −9.94 eV, and the next band begins 5.00 eV above that.", "The rest of the states lies in shells that aren't named, such as most elements' outer s, or in no orbital, as between the atoms. At the conduction-band bottom it is so large that the named shells are a poor description. Most metals' empty p shells aren't projected on, so their neighbours' counts and shares take in part of that weight."]}, "run_times": {"this_property": ["Our DFT code, r²SCAN single point with density of states, 2 runs (20 atoms, 48 k-points, 567-point k-mesh for the density of states): 47 to 61 s each on 16 vCPUs (Intel Xeon).", "Of these, the runs added for the analysis of the shells (methods run: r²SCAN) used 16 vCPU-minutes.", "Of these, the runs added for the analysis of the band edges (methods run: r²SCAN) used 13 vCPU-minutes.", "A calculation may also rest on runs that weren't added for it."]}}